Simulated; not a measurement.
{"formula": "CH4LiO3P", "space_group": "P2_1/c", "property": "Seebeck coefficient against doping and temperature", "of": {"carriers": "holes"}, "method": {"name": "Boltzmann equation at a constant relaxation time, on r²SCAN's bands with spin–orbit coupling and without rVV10", "program": "The DFT code and BoltzTraP2 26.3.1", "known_error": "In our only tests with gaps over 1 eV in r²SCAN, on three oxides and TiCoSb, whose gaps reach 2.2 eV, it fell short of all 14 measured coefficients, typically by a third. Our checks add no k-points between the lines that a note describes, so a value can occasionally be off by several times what they show, above all where many bands cross near an edge, as in a supercell."}, "notes": ["Each mass is that of one parabolic band with as many holes and the same conductivity or Seebeck coefficient.", "While one sign of carrier conducts, the coefficient depends on how the relaxation time changes with energy, and not on its length. The second set of values has scattering in proportion to the density of states, which in doped crystals missed measurements by more, nearly always falling short, and sometimes had the wrong sign.", "Doping only moves the Fermi level in the static crystal's bands, which is crude at 10²¹ per cm³. Phonon drag and polarons are left out, and whether the crystal can be so doped or so heated isn't calculated.", "The remaining notes are on the crystal's structure and ground state.", "The gap in r²SCAN+rVV10 is typically 20 to 30% too narrow, by our tests."], "caution": "Some of these results are doubtful; see the notes after them.", "values": {"net_doping_per_cm3": [1e+18, 1e+19, 1e+20, 1e+21], "seebeck_coefficient_microvolt_per_K": {"300 K": [732, 533, 335, 135], "600 K": [787, 588, 390, 192], "900 K": [816, 617, 419, 220]}, "seebeck_coefficient_with_scattering_by_density_of_states_microvolt_per_K": {"300 K": [724, 525, 327, 128], "600 K": [770, 571, 373, 172], "900 K": [797, 599, 400, 200]}, "seebeck_coefficient_by_axis_microvolt_per_K": {"best conducting": {"300 K": [742, 543, 344, 146], "600 K": [794, 596, 398, 199], "900 K": [819, 620, 422, 222]}, "second": {"300 K": [706, 508, 308, 100], "600 K": [755, 557, 358, 160], "900 K": [796, 597, 399, 203]}, "third": {"300 K": [697, 499, 301, 109], "600 K": [788, 590, 392, 208], "900 K": [878, 680, 483, 296]}}, "conductivity_over_relaxation_time_1e18_per_ohm_m_s": {"300 K": [0.0055, 0.055, 0.55, 5.0], "600 K": [0.0043, 0.043, 0.42, 3.9], "900 K": [0.0033, 0.033, 0.33, 3.1]}, "conductivity_over_relaxation_time_by_axis_1e18_per_ohm_m_s": {"best conducting": {"300 K": [0.012, 0.12, 1.2, 12], "600 K": [0.01, 0.1, 1.0, 9.5], "900 K": [0.008, 0.08, 0.8, 7.6]}, "second": {"300 K": [0.0042, 0.042, 0.42, 3.4], "600 K": [0.0026, 0.026, 0.25, 2.1], "900 K": [0.0017, 0.017, 0.17, 1.5]}, "third": {"300 K": [0.00025, 0.0025, 0.024, 0.19], "600 K": [0.00016, 0.0016, 0.016, 0.14], "900 K": [0.00015, 0.0015, 0.014, 0.14]}}, "fermi_level_below_the_valence_band_top_eV": {"300 K": [-0.17, -0.11, -0.05, 0.03], "600 K": [-0.38, -0.26, -0.14, -0.01], "900 K": [-0.61, -0.43, -0.25, -0.07]}, "conductivity_mass_in_electron_masses": {"300 K": [5.1, 5.1, 5.1, 5.6], "600 K": [6.6, 6.6, 6.6, 7.2], "900 K": [8.5, 8.5, 8.6, 9.2]}, "seebeck_mass_in_electron_masses": {"300 K": [6.3, 6.3, 6.2, 5.3], "600 K": [4.8, 4.8, 4.8, 4.5], "900 K": [4.0, 4.0, 4.0, 3.8]}, "highest_power_factor_over_relaxation_time_1e10_W_per_m_K2_s": {"300 K": 10, "600 K": 14, "900 K": 15}, "doping_at_that_power_factor_per_cm3": {"300 K": 6e+20, "600 K": 1e+21, "900 K": 1e+21}, "seebeck_coefficient_at_that_power_factor_microvolt_per_K": {"300 K": 185, "600 K": 192, "900 K": 220}, "gap_of_these_bands_eV": 6.46}, "structure": {"cell": {"a": 9.185, "b": 4.577, "c": 9.256, "beta": 96.82}, "sites": [["Li", "4e", 0.0062, 0.0949, 0.1405], ["H", "4e", 0.2244, 0.6734, 0.538], ["H", "4e", 0.3368, 0.1298, 0.7691], ["H", "4e", 0.4085, 0.0107, 0.2973], ["H", "4e", 0.4489, 0.221, 0.9339], ["C", "4e", 0.3648, 0.1995, 0.35], ["P", "4e", 0.2044, 0.0953, 0.429], ["O", "4e", 0.0962, 0.5586, 0.8189], ["O", "4e", 0.1415, 0.1329, 0.9945], ["O", "4e", 0.2595, 0.6219, 0.057]], "relaxed_in": "r²SCAN+rVV10", "starting_structure": "a measured one from the Crystallography Open Database"}, "ground_state": {"method": "r²SCAN+rVV10", "program": "dft", "energy_above_hull_meV_per_atom": 27, "magnetic_order": "none"}, "notes_on_the_results": {"notes": ["The holes are so heavy that they may hop rather than move in bands, which the calculation assumes.", "The bands have a gap of 6.46 eV, against a gap of 6.46 eV without spin–orbit coupling. Without spin–orbit coupling the ground state has a narrower gap, of 6.36 eV, but these bands' own was kept.", "Within 0.3 eV of their top, the valence bands have maxima at the zone-boundary point k = (0, 0.5, 0) (one valley, shared by 2 bands), at the zone-boundary point k = (0.5, 0.5, −0.5) (one valley, shared by 2 bands, 0.13 eV lower) and at Γ (one valley, 0.26 eV lower). Here k is in the reciprocal axes of the conventional cell. Valleys with a barrier of under 15 meV between them count as one. Where two bands cross, the interpolation can make the crossing look like a valley.", "The sums count the calculated bands' states within 1.2 eV of the band edges, with BoltzTraP2's limit on the Fermi function's argument (fd._FD_XMAX) set to 60. For the second set, our script finds the mean squared velocity at each energy in bins of 0.005 meV, on up to eight randomly shifted k-meshes.", "BoltzTraP2 interpolated the bands from 404 k-points that symmetry leaves distinct, and misses further points near the edges by about 2 meV. The crystal's lattice planes lie up to 9.2 Å apart, so each k-point near a band edge was put on a line of 12 across the zone, at right angles to those planes. As a check, the sums were repeated with lines of half as many, and with a Fourier series that is smoother from one line to the next, each time with other random shifts. That changes the given tables of Seebeck coefficients and conductivities by 3% or less, with a coefficient's size taken as at least 86 μV/K and at most 500.", "The values without an axis are for grains of all orientations side by side. In so low a symmetry the axes are the conductivity's principal ones, which are found anew at each doping and temperature. It can conduct under 5% as well along the third as it does at best, so the coefficient there is of little use.", "The highest power factor is sought among the dopings of 10¹⁷ to 10²¹ per cm³ that give the coefficient the carriers' own sign, and leave the Fermi level within 0.5 eV of the gap. At 600 and 900 K it is still rising at one of those limits."]}, "run_times": {"this_property": ["r²SCAN single point (40 atoms, 24 k-points): 15 s on 4 vCPUs (AMD EPYC).", "r²SCAN single point (40 atoms, 96 k-points): 13 s on 16 vCPUs (AMD EPYC).", "r²SCAN single point with band energies, 3 runs (40 atoms, 24 k-points): from 9 s (bands at 27 k-points) to 17 s (bands at 84 k-points) on 16 vCPUs (AMD EPYC), summing to 38 s.", "r²SCAN+SOC single point with band energies, 3 runs (40 atoms, 24 k-points): from 29 s (bands at 35 k-points) to 70 s (bands at 121 k-points) on 16 vCPUs, summing to 2.2 min.", "r²SCAN+SOC single point with band energies, 2 runs (40 atoms, 24 k-points, bands at 140 k-points): 68 s to 2.6 min each on 16 vCPUs (Intel Xeon).", "BoltzTraP2, band interpolation and Boltzmann transport, 3 runs (40 atoms, 18 bands): from 15 s to 29 s (both of those: 404 irreducible k-points) on 4 vCPUs (AMD EPYC), summing to 64 s.", "BoltzTraP2, band interpolation and search for valleys (40 atoms, 18 bands, 130 irreducible k-points): 3 s on 4 vCPUs (AMD EPYC).", "Together these used 1.9 vCPU-hours."]}}